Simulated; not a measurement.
{"formula": "SrZr2Pt2", "space_group": "I4/mmm", "property": "optical response and colour of a metal", "method": {"name": "r²SCAN", "program": "dft", "known_error": "In our tests on 21 metals, its reflectance near 633 nm missed the measured one by 4 percentage points in the median, but by 19 to 28 in copper, TiN and AuAl₂, and in an earlier test by 38 in VN."}, "notes": ["The spectrum is that of independent particles, without local fields or spin–orbit coupling. The free electrons' damping isn't calculated, but taken as 0.1 eV. The transitions between bands are smeared by 0.1 eV, and their lifetimes, which would smooth peaks and dips, are left out.", "A reflectance is a flat surface's at normal incidence, and the colour is that of its mirror reflection in daylight. They and ε are means over polarisations. The film is free-standing and has that mean ε, and the sunlight is AM1.5G. The sphere is far smaller than the wavelength, and a value for a range is a mean over photon energy. The dip is the lowest clear local minimum from 390 to 750 nm, and its place is only rough.", "The lowest plasmon is taken as the first energy at which ε₁ rises through zero with an ε₂ under 2, or under 5 if that zero is sharp. The strongest peak of energy loss can lie far higher. Over 8 eV ε₁ often grazes zero, so the plasmon can be many eV wide, and another zero could have counted. Its energy hasn't been tested against measurement."], "values": {"unscreened_plasma_energy_of_free_electrons_eV": 3.46, "least_unscreened_plasma_energy_over_polarisations_eV": 3.29, "polarisation_of_plasmon_and_onset": "none, as they are those of the mean ε", "lowest_plasmon_eV": 12.81, "interband_onset_eV": null, "reflectance_percent": {"450 nm": 44, "550 nm": 43, "633 nm": 41, "650 nm": 40}, "permittivity_at_633_nm": {"ε1": 3.9, "ε2": 13}, "dip_in_reflectance": {"wavelength_nm": 660, "reflectance_percent": 40}, "interband_ε2": {"0.5 eV": 36, "0.75 eV": 40, "1 eV": 27, "1.25 eV": 19, "1.5 eV": 17, "2 eV": 13, "3 eV": 8.2, "5 eV": 11}, "colour_CIELAB": {"L*": 72, "a*": -4, "b*": 0, "C*": 4}, "sunlight_absorbed_by_an_opaque_piece_percent": 50, "daylight_through_a_10_nm_film_percent": 32, "width_of_hyperbolic_range_eV": 0.0, "absorption_of_a_small_sphere_in_water_um2_per_um3": {"400 to 700 nm": 19, "700 to 1350 nm": 8.3}, "mean_interband_ε2_from_800_to_2500_nm": 28}, "structure": {"cell": {"a": 4.69, "c": 10.824}, "sites": [["Sr", "2a", 0, 0, 0], ["Zr", "4d", 0, 0.5, 0.25], ["Pt", "4e", 0, 0, 0.3756]], "relaxed_in": "r²SCAN", "starting_structure": "a calculated one from the Open Quantum Materials Database"}, "ground_state": {"method": "r²SCAN", "program": "dft", "energy_above_hull_meV_per_atom": 69, "magnetic_order": "none"}, "notes_on_the_results": {"notes": ["The free electrons' plasma energy is 3.46 eV (3.5 across c and 3.3 along c). The mean ε₁ first rises through zero at 1.75 eV, but with an ε₂ of 12 that is too damped to count as a plasmon. The lowest zero that is sharp, or has little loss, is the plasmon at 12.81 eV.", "Up to 8 eV, the mean ε₂ of the transitions between bands has local peaks of 42 at 0.7 eV, 15 at 2.3 eV and 12 at 5.4 eV. It is already over 1 at 0.3 eV, the lowest energy that is looked at, so no onset is given. A clear window, in which it stays under 1 just above the plasmon, is looked for only where the plasmon lies under 5 eV.", "At 633 nm, by axis, ε is 2.5 + 9.3i across c and 6.6 + 19i along c. Depending on the polarisation, it reflects 37% across c and 49% along c, a contrast of 12 points.", "Between 0.5 and 5 eV, a small sphere of it in water absorbs with its most prominent peak at 3.20 eV, where its cross-section for each volume is 34 μm² per μm³ and ε is −0.69 + 8.0i for the polarisation that absorbs most. The sphere's plasmon needs ε₁ near −3.5 and a small ε₂.", "From 2.27 eV to 3.99 eV, ε₁ is negative for one polarisation and positive for another, and that is the widest of several such stretches. But to count as hyperbolic it has to be larger in size than ε₂ in both, and no such range is 0.05 eV wide. Within that stretch it comes nearest at 2.42 eV, where ε is 3.7 + 10i across c and −7.1 + 20i along c."]}, "run_times": {"this_property": ["r²SCAN single point with independent-particle optics (5 atoms, 512 k-points, 95 bands, k·p interpolation between the k-points): 39 s on 4 vCPUs (AMD EPYC)."]}}